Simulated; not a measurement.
{"formula": "CsCdBr3", "space_group": "P6_3/mmc", "property": "point defect", "of": {"defect": "Mn on Cd's site"}, "method": {"name": "r²SCAN+rVV10 supercell at one k-point, searched from several starting structures in PBEsol, corrected for its size, and set against HSE06's band edges", "program": "VASP 6.6.1, with our DFT code for the band edges and the permittivity, and pydefect 0.10.1 for the correction", "known_error": "Twenty-nine levels of Ti to Cu, nearly all in tetrahedral semiconductors, were 0.2 eV from measured ones on average, but both in gaps of over 3.5 eV were 0.8 too high; formation energies were 0.5 eV off for Schottky and Frenkel pairs, nearly all in halides, and a like calculation of neutral oxygen vacancies was 0.8 eV off."}, "notes": ["Charges from +3 to −3 were calculated, in a supercell of 50 atoms whose images lie 10.1 Å apart. There, at one mean-value k-point, away from Γ, VASP relaxed 41 defect structures with PBEsol, and then, with r²SCAN+rVV10, the best at each charge that the defect held. A relaxation stops, often at its first step in the second functional, once it is predicted to gain under 4 meV more in the first or 8 meV in the second, and that gain is counted. One that runs out of steps may have up to 50 meV left. The size correction (after Kumagai and Oba) uses a static permittivity of 6.8 to 10.9 by axis.", "Only the nearest neighbours are listed, so longer bonds may be left out.", "The remaining notes are on the crystal's structure and ground state.", "The gap of a halide in r²SCAN+rVV10 is typically 25 to 35% too narrow, by our tests."], "caution": "Some of these results are doubtful; see the notes after them.", "values": {"stable_charges": null, "transition_levels": null, "formation_energy_with_fermi_level_at_valence_band_top_eV": null, "formation_energy_with_fermi_level_in_mid_gap_eV": null}, "structure": {"cell": {"a": 7.637, "c": 6.656}, "sites": [["Cs", "2c", "1/3", "2/3", 0.25], ["Cd", "2a", 0, 0, 0], ["Br", "6h", 0.8321, 0.6642, 0.25]], "relaxed_in": "r²SCAN+rVV10", "starting_structure": "a measured one from the Crystallography Open Database"}, "ground_state": {"method": "r²SCAN+rVV10", "program": "our DFT code", "energy_above_hull_meV_per_atom": 0, "magnetic_order": "none"}, "notes_on_the_results": {"notes": ["The band edges are HSE06's, by our DFT code, 4.1 eV apart. Aligned by the mean electrostatic potential, HSE06's valence-band top lies 0.41 eV below r²SCAN+rVV10's, and its conduction-band bottom 0.19 eV above r²SCAN+rVV10's, whose gap is 3.51 eV with the supercell's settings. Unless it is said below, a deep level stays put while those edges move, so its depth changes by that edge's shift.", "The defect's levels aren't settled, since at a charge of −3 the whole cell rearranged. Started from the same rearrangement, the perfect supercell gains nothing that matters in PBEsol, so the rearrangement is the defect's own, and reaches too far for this cell.", "The study goes on without counting those runs of the defect, so none of the numbers below is settled. As the Fermi level rises through the gap, the defect's charge goes from +2 to +1, then 0. (+2/+1) lies 0.17 eV above the valence-band top and 3.95 eV below the conduction-band bottom. (+1/0) lies 0.84 eV above the valence-band top and 3.28 eV below the conduction-band bottom.", "At a charge of +2, with three unpaired electrons and 89% of the atoms' spin on one Mn, it has 6 Br at 2.48 Å and 2 Cd at 3.39 Å, where Cd had 6 Br at 2.78 Å and 2 Cd at 3.33 Å. At a charge of +1, with four unpaired electrons and 93% of the atoms' spin on one Mn, it has 6 Br at 2.49 to 2.66 Å and 2 Cd at 3.33 Å, where Cd had 6 Br at 2.78 Å and 2 Cd at 3.33 Å. At a charge of 0, with five unpaired electrons and 96% of the atoms' spin on one Mn, it has 6 Br at 2.70 Å and 2 Cd at 3.28 Å, where Cd had 6 Br at 2.78 Å and 2 Cd at 3.33 Å.", "Formation energy, not settled: −0.12 eV with the Fermi level in mid-gap (−1.12 eV at the valence-band top and −0.12 eV at the conduction-band bottom), under the conditions of growth that favour the defect most, with chemical potentials, counted from the elements at 0 K, of −0.63 eV for Mn and 0.00 eV for Cd, in equilibrium with solid CsMnBr₃ from the Materials Project. Where the energy is below zero, the defect would form until it had moved the Fermi level.", "At a charge of +1 the defect can capture an electron from the conduction-band bottom, which frees 3.28 eV. Its luminescence isn't settled, since its levels aren't, so these numbers are only for information. The atoms then move, by 5.2 amu^½ Å in mass-weighted distance, and give 0.75 eV to phonons, so the emission peaks at 2.53 eV. Of that relaxation, 0.28 eV is the correction for the cell's size, mostly for the ions' polarisation beyond it. The motion and its forces are only those within the cell. By the forces that set off that motion, the phonons' mean energy is 18 meV, and so the Huang–Rhys factor is 42. That makes the band 0.27 eV wide at half its height in the cold, and 0.47 eV at 300 K. The two states' parabolas cross 2.1 eV up, which is the classical barrier to capture without light. Any error in HSE06's gap passes into these energies.", "At a charge of −3 at least one starting structure didn't settle, or rearranged the whole cell, and is left out. Where Mn has a partly filled d or f shell, its levels are less sure, since r²SCAN misplaces such a shell. That near the valence-band top, and at so high a charge, (+2/+1) may not lie in the gap at all, given the error of the correction for the cell's size.", "These further numbers aren't settled. Another state at a charge of −3 isn't counted, since the whole cell rearranged. If it is counted, then by r²SCAN+rVV10's own states, at +3, +2, +1, 0, −1, −2 and −3, the uncounted state at a charge of −3 misses being stable by 0.51 eV.", "The remaining notes are on the crystal's structure and ground state.", "The crystal's relaxation began in space group P6_3mc with 10 atoms in the primitive cell, and ended within 0.03 Å of the higher symmetry of space group P6_3/mmc."]}, "run_times": {"this_property": ["Our DFT code, r²SCAN single point, 2 runs (10 atoms): 8 s (36 k-points) and 14 s (150 k-points) on 4 vCPUs (AMD EPYC).", "Our DFT code, r²SCAN single point with band energies, 2 runs (10 atoms, 36 k-points): 10 s (bands at 8 k-points) and 17 s (bands at 40 k-points) on 4 vCPUs (AMD EPYC).", "Our DFT code, HSE06 single point with band energies (10 atoms, 3×3×3 k-mesh, bands at 1 k-point): 64 s on 16 vCPUs (Intel Xeon).", "Our DFT code, r²SCAN single point with band energies (10 atoms, 80 k-points, bands at 4 k-points): 14 s on 4 vCPUs (Intel Xeon 6975P-C).", "Our DFT code, r²SCAN DFPT Γ-point phonons, permittivity and Born charges with their ground state (10 atoms, 36 k-points, further k-points of its own for the field's response): 2.8 min on 4 vCPUs (Intel Xeon Platinum 8175M).", "pydefect, finite-size charge corrections, 46 runs: 1 to 5 s each on 4 vCPUs, summing to 1.9 min.", "Its runs, timed or not, include those on the perfect crystal, and any on an element, but not those behind its hull of competing phases."]}}